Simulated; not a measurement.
{"formula": "SrMgGaSn2", "space_group": "I-4m2", "property": "Bader charges", "method": {"name": "r²SCAN, with Bader's analysis of the density", "program": "our DFT code", "known_error": "In our tests on over 100 crystals, our DFT code's and VASP's mean charges of an element differed by 0.01 e in the median, and by about 0.3 e at most, in perchlorates, where our DFT code's match a calculation with all the electrons."}, "notes": ["A Bader charge is not an oxidation state: in a salt it's usually smaller, and in an alloy it also counts how the atoms share the space.", "Our own script averages the atoms' charges, and gives any maximum of the density on a bond between two like atoms of a non-metal or metalloid to those atoms.", "Electrons between the atoms, as in an electride, count as an atom's unless the density has a maximum there.", "The values leave out spin–orbit coupling."], "structure": {"cell": {"a": 4.53, "c": 13.26}, "sites": [["Sr", "2a", 0, 0, 0], ["Mg", "2c", 0, 0.5, 0.25], ["Ga", "2d", 0, 0.5, 0.75], ["Sn", "4e", 0, 0, 0.3841]], "relaxed_in": "r²SCAN", "starting_structure": "a calculated one from the Alexandria database"}, "values": {"mean_charges_e": {"Sr": 1.4, "Mg": 1.52, "Ga": -0.4, "Sn": -1.26}, "mean_basin_volumes_Å3": {"Sr": 21.7, "Mg": 7.6, "Ga": 26.5, "Sn": 40.1}}, "ground_state": {"method": "r²SCAN", "program": "our DFT code", "energy_above_hull_meV_per_atom": 85, "magnetic_order": "none"}, "run_times": {"this_property": ["Our DFT code, r²SCAN single point with Bader charges (5 atoms, 800 k-points): 17 s on 4 vCPUs (AMD EPYC)."]}}